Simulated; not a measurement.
{"formula": "Tl2TcCl2F4", "space_group": "C2/m", "property": "magnetic ground state among collinear orders", "method": {"name": "r²SCAN", "program": "dft", "known_error": "On insulators without a U in our tests, it told rightly whether a magnet has a net moment or is an antiferromagnet in 124 of 135, missed measured ordered moments by 0.4 μB on average, and gave an order to 9 of 22 that really have none. Its competing phases and elements may have used any of our builds. Put on one zero, their energies agreed within 0.13 meV per atom in nine of ten, but about one magnetic run in fifty ended in another state."}, "notes": ["The moments are spins alone, and a site's is that within a sphere whose radius is about 0.4 of its atom's shortest bond. That holds only a third to three quarters of a 4d or 5d ion's spin.", "The values with spin–orbit coupling rest on a further run, with no atom moved and the spins started along c. All the others leave it out."], "caution": "Some of these results are doubtful; see the notes after them.", "structure": {"cell": {"a": 11.547, "b": 6.205, "c": 5.188, "beta": 93.29}, "sites": [["Tl", "4i", 0.3609, 0, 0.3304], ["Tc", "2a", 0, 0, 0], ["Cl", "4i", 0.1838, 0, 0.8178], ["F", "8j", 0.0539, 0.2281, 0.2338]], "relaxed_in": "r²SCAN", "starting_structure": "a calculated one from the Alexandria database"}, "values": {"magnetic_order": "antiferromagnetic", "kind_of_order_is_decided_in_this_method": true, "net_moment_μB_per_formula_unit": 0.0, "site_moments_μB": {"Tc": [1.69, -1.69], "F": [0.08, -0.08]}, "with_spin_orbit": {"sizes_of_spin_moments_μB": {"Tc": 1.68}}, "without_it_on_the_same_k_points": {"sizes_of_spin_moments_μB": {"Tc": 1.69}}, "list_of_orders": [{"order": "the ground state's order (spins opposed in all of the Tc–Tc pairs at 5.19 Å, none at 6.20 Å and all at 6.55 Å)", "energy_meV_per_magnetic_atom": -1.9}, {"order": "spins opposed in all of the Tc–Tc pairs at 5.19 Å, all at 6.20 Å and half at 6.55 Å", "energy_meV_per_magnetic_atom": -1.9}, {"order": "spins opposed in none of the Tc–Tc pairs at 5.19 Å, all at 6.20 Å and half at 6.55 Å", "energy_meV_per_magnetic_atom": -1.3}, {"order": "spins opposed in none of the Tc–Tc pairs at 5.19 Å, none at 6.20 Å and all at 6.55 Å", "energy_meV_per_magnetic_atom": -1.2}, {"order": "parallel spins", "energy_meV_per_magnetic_atom": 0}]}, "ground_state": {"method": "r²SCAN", "program": "dft", "energy_above_hull_meV_per_atom": 31}, "notes_on_the_results": {"notes": ["By their coarse meshes of k-points, the list's energies can be several meV off.", "Spins are opposed in all of the Tc–Tc pairs at 5.19 Å and in none at 6.20 Å.", "This is the lowest state found from seven collinear starts. The list's distances and energies, per Tc, are from rougher runs with fewer k-points, on the structure relaxed from parallel spins. With the full k-points, and relaxed only where that promised a gain, this state lies 1.9 meV per Tc below parallel spins. Relaxing this order promised next to no gain, so its structure is the one to which the parallel start relaxed. The list leaves out further states, from −0.2 up.", "Without a U, the gap in r²SCAN of a compound with moments on an open d shell can be several times too narrow."]}}